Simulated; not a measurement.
{"formula": "RaPt2O6", "space_group": "P-31m", "property": "relaxed structure and formation energy", "method": {"name": "r²SCAN", "program": "our DFT code", "known_error": "On oxides and halides in our tests, it missed measured formation enthalpies by 0.07 eV per atom and volumes by 1% on average."}, "notes": ["A learned potential took the relaxation's first steps, and DFT finished it. No distortion of lower symmetry was looked for, except any that an order of spins or orbitals brings, so the crystal may be unstable against one.", "The values with spin–orbit coupling rest on a further run, with no atom moved and the spins started along c. All the others leave it out. In our tests on six compounds, our DFT code and VASP differed by 0.01 eV per atom on average in the coupling's effect on the formation energy.", "The hull is built from a list of measured and predicted phases of these elements, in the same method. Most of those were relaxed by a learned potential and then loosely by DFT, which in a few left the potential's cell as it was.", "In our tests the cohesive energies of 22 transition metals missed by 0.4 eV per atom on average, and a compound carries its elements' errors in proportion.", "The formation energy is relative to bcc Ra, fcc Pt and O₂ molecules.", "Our list of phases has no other structure of this formula, so none was compared.", "Nearly all the compounds of Ra from which the hull is built are copies of like elements' compounds, so a missing competing phase is likelier than usual.", "Radium has no stable isotope, so this crystal is radioactive.", "Without a U, r²SCAN can turn an insulating oxide or halide with moments into a metal.", "The magnetic orders were compared without spin–orbit coupling, which is strong on Pt, and can change which is lowest.", "r²SCAN can give a metal moments that are too large, or that the real one lacks, and can choose the wrong order."], "caution": "Some of these results are doubtful; see the notes after them.", "values": {"formation_energy_eV_per_atom": -1.122, "energy_above_hull_meV_per_atom": 18, "cohesive_energy_eV_per_atom": 4.44, "band_gap_eV": 0.0, "states_at_fermi_level_per_eV_per_atom": 0.09, "unenhanced_sommerfeld_coefficient_mJ_per_K2_per_mol_of_atoms": 0.21, "density_g_per_cm3": 8.28, "volume_Å3_per_atom": 15.88, "magnetic_order": "antiferromagnetic", "kind_of_order_is_decided_in_this_method": true, "net_moment_μB_per_formula_unit": 0.0, "formation_energy_with_spin_orbit_eV_per_atom": -1.153, "band_gap_with_spin_orbit_eV": 0.0, "states_at_fermi_level_with_spin_orbit_per_eV_per_atom": null, "dimensions_of_bonding": 3, "is_polar": false, "nearest_neighbours_Å": {"Pt–O": 1.98, "Ra–O": 2.74}, "neighbours": {"Ra": "6 O at 2.74 Å [RaO₆ octahedron, angles 79 to 101°]", "Pt": "6 O at 1.98 Å [PtO₆ octahedron, angles 79 to 97°]", "O": "2 Pt at 1.98 Å (101° apart) and 1 Ra at 2.74 Å"}, "shortest_distances_of_other_pairs_Å": {"Pt–Pt": 3.05}, "lowest_mixture_of_other_formulas": [{"formula": "RaPtO3", "space_group": "P6_3mc", "share_of_atoms": 0.556, "formation_energy_eV_per_atom": -1.671, "structure_is_by_analogy": true}, {"formula": "PtO2", "space_group": "Pnnm", "share_of_atoms": 0.333, "formation_energy_eV_per_atom": -0.625, "structure_is_from": "the Materials Project"}, {"formula": "O2", "space_group": "C2/m", "share_of_atoms": 0.111, "formation_energy_eV_per_atom": -0.028, "structure_is_from": "the Materials Project"}], "energy_above_that_mixture_meV_per_atom": 18}, "structure": {"cell": {"a": 5.286, "c": 5.905}, "sites": [["Ra", "1a", 0, 0, 0], ["Pt", "2d", "1/3", "2/3", 0.5], ["O", "6k", 0.3798, 0, 0.3158]], "relaxed_in": "r²SCAN", "before_relaxation": {"source": "a guess, made by putting other elements into another crystal's structure, with its cell estimated from like compounds, by learned potentials and a fit to DFT's volumes", "space_group": "P-31m", "cell": {"a": 5.336, "c": 5.604}, "sites": [["Ra", "1a", 0, 0, 0], ["Pt", "2d", "1/3", "2/3", 0.5], ["O", "6k", 0.3763, 0, 0.3084]]}}, "notes_on_the_results": {"notes": ["The states at the Fermi level are averaged over about 0.1 eV. Its bands overlap so little that this average may be what gives it most of them, so they and the Sommerfeld coefficient are only rough.", "Through its 6 O, Ra shares corners with 12 Pt. Through its 6 O, Pt shares edges with 3 Pt, and corners with 6 Ra.", "The relaxed crystal is itself among the listed phases, one built by analogy with a form of BaPt₂O₆.", "Any gap is under 0.05 eV, as the valence and conduction bands touch or nearly do.", "With spin–orbit coupling it has no gap, as the valence and conduction bands overlap by at least 0.25 eV. Without it there is none, as they overlap by at least 0.02 eV. The two overlaps come from different k-points, so a change in them needn't all be the coupling's.", "No value is given for the states at the Fermi level with spin–orbit coupling, since the states vary too steeply with energy there for an average to describe them."]}, "run_times": {"relaxation_and_ground_state": ["The learned potential PET-MAD, first guess at the structure, which DFT may not use (9 atoms): 14 s on 4 vCPUs (AMD EPYC).", "Our DFT code, r²SCAN single point, 8 runs: from 9 s (9 atoms, 150 k-points, light settings) to 58 s (9 atoms, 150 k-points, spin-polarised, light settings) on 4 vCPUs (Intel Xeon), summing to 4.0 min.", "Our DFT code, r²SCAN single point, 6 runs (spin-polarised): from 17 s (18 atoms, 90 k-points, light settings) to 32 s (18 atoms, 96 k-points, light settings) on 16 vCPUs, summing to 2.5 min.", "Our DFT code, r²SCAN relaxation (9 atoms, 7×7×7 k-mesh, spin-polarised, 8 steps): 51 s on 16 vCPUs (Intel Xeon).", "Our DFT code, r²SCAN single point with band energies, 3 runs (18 atoms, 384 k-points, spin-polarised): from 41 s (bands at 15 k-points) to 58 s (bands at 126 k-points) on 16 vCPUs (Intel Xeon), summing to 2.5 min.", "Our DFT code, r²SCAN single point with density of states (18 atoms, 75 k-points, 600-point k-mesh for the density of states, spin-polarised): 25 s on 16 vCPUs (Intel Xeon).", "Our DFT code, r²SCAN+SOC single point with density of states (18 atoms, 75 k-points, 600-point k-mesh for the density of states): 8.6 min on 16 vCPUs (Intel Xeon).", "Our DFT code, r²SCAN+SOC single point with band energies (18 atoms, 75 k-points, bands at 8 k-points): 3.1 min on 16 vCPUs (Intel Xeon).", "Together these used 5.1 vCPU-hours."]}}